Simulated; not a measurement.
{"series": "Responses to fields and strains: Hf0.5Zr0.5O2 with 1 Al on cation sites, 1 X on cation sites and 1 anion vacancy, in a cell of 32 formula units, stress-free", "what_changes": "the element X", "about": "These values are gathered from the members' own records, and the series may have further members that aren't given here. A pair of members is compared in the methods that have both. The methods disagree on it if two put it in opposite orders, each by more than any stated margin, and it's otherwise too close to tell if one is within that margin. Signs are counted likewise. A percentage is null where the mean size is within the margin. Agreement between methods doesn't show that they're right.", "quantities": [{"quantity": "the polar phase's mean static permittivity", "methods_and_checks": ["DFT, for one domain at 0 K, from structures that the learned potential PET-MAD proposed. Each functional has its own relaxations. Against measurements, the static permittivity of stress-free cells in r²SCAN+rVV10 had errors of −31 to +145% (8 values) in HfO2 and its alloys and −11 to +27% (6 values) in ZrO2 and its alloys."], "members": [{"member": "Y", "r²SCAN+rVV10": 23.1, "r²SCAN": 23.9, "PBEsol": 24.4, "LDA": 23.0, "HSE06": 23.0}, {"member": "Gd", "r²SCAN+rVV10": 23.2, "r²SCAN": 24.0, "PBEsol": 24.5, "LDA": 23.1, "HSE06": 23.2}, {"member": "Ga", "r²SCAN+rVV10": 24.8, "r²SCAN": 25.4, "PBEsol": 26.3, "LDA": 25.0, "HSE06": 24.4}, {"member": "Sc", "r²SCAN+rVV10": 23.1, "r²SCAN": 23.9, "PBEsol": 24.4, "LDA": 23.0, "HSE06": 23.1}], "agreement": {"margin": 0.2, "all methods": {"on_each_member's_sign": {"agree": 4, "disagree": 0}, "on_each_pair's_order": {"agree": 3, "disagree": 0, "too_close_to_tell": 3}}, "r²SCAN against r²SCAN+rVV10": {"on_each_member's_sign": {"agree": 4, "disagree": 0}, "on_each_pair's_order": {"agree": 3, "disagree": 0, "too_close_to_tell": 3}, "mean_difference": 0.75, "mean_absolute_difference_as_percent_of_the_mean_size": 3.2, "mean_absolute_difference_in_changes_between_members_as_percent_of_their_mean_size": 11.5}, "PBEsol against r²SCAN+rVV10": {"on_each_member's_sign": {"agree": 4, "disagree": 0}, "on_each_pair's_order": {"agree": 3, "disagree": 0, "too_close_to_tell": 3}, "mean_difference": 1.35, "mean_absolute_difference_as_percent_of_the_mean_size": 5.7, "mean_absolute_difference_in_changes_between_members_as_percent_of_their_mean_size": 11.5}, "LDA against r²SCAN+rVV10": {"on_each_member's_sign": {"agree": 4, "disagree": 0}, "on_each_pair's_order": {"agree": 3, "disagree": 0, "too_close_to_tell": 3}, "mean_difference": -0.025, "mean_absolute_difference_as_percent_of_the_mean_size": 0.5, "mean_absolute_difference_in_changes_between_members_as_percent_of_their_mean_size": 17.3}, "HSE06 against r²SCAN+rVV10": {"on_each_member's_sign": {"agree": 4, "disagree": 0}, "on_each_pair's_order": {"agree": 3, "disagree": 0, "too_close_to_tell": 3}, "mean_difference": -0.125, "mean_absolute_difference_as_percent_of_the_mean_size": 0.5, "mean_absolute_difference_in_changes_between_members_as_percent_of_their_mean_size": 25.0}}}, {"quantity": "the polar phase's e33, in C/m²", "methods_and_checks": ["DFT, for one domain at 0 K, from structures that the learned potential PET-MAD proposed. Each functional has its own relaxations. Signs are for an axis along the polarisation, as counted from the fluorite structure. This quantity wasn't checked against measurements in HfO2 or ZrO2."], "members": [{"member": "Y", "r²SCAN+rVV10": -1.48, "r²SCAN": -1.36, "PBEsol": -1.42, "LDA": -1.59, "HSE06": -1.36}, {"member": "Gd", "r²SCAN+rVV10": -1.52, "r²SCAN": -1.39, "PBEsol": -1.45, "LDA": -1.63, "HSE06": -1.38}, {"member": "Ga", "r²SCAN+rVV10": -1.42, "r²SCAN": -1.2, "PBEsol": -1.44, "LDA": -1.51, "HSE06": -1.18}, {"member": "Sc", "r²SCAN+rVV10": -1.46, "r²SCAN": -1.36, "PBEsol": -1.41, "LDA": -1.56, "HSE06": -1.37}], "agreement": {"margin": 0.015, "all methods": {"on_each_member's_sign": {"agree": 4, "disagree": 0}, "on_each_pair's_order": {"agree": 1, "disagree": 2, "too_close_to_tell": 3}}, "r²SCAN against r²SCAN+rVV10": {"on_each_member's_sign": {"agree": 4, "disagree": 0}, "on_each_pair's_order": {"agree": 5, "disagree": 0, "too_close_to_tell": 1}, "mean_difference": 0.142, "mean_absolute_difference_as_percent_of_the_mean_size": 9.7, "mean_absolute_difference_in_changes_between_members_as_percent_of_their_mean_size": 115.6}, "PBEsol against r²SCAN+rVV10": {"on_each_member's_sign": {"agree": 4, "disagree": 0}, "on_each_pair's_order": {"agree": 2, "disagree": 2, "too_close_to_tell": 2}, "mean_difference": 0.04, "mean_absolute_difference_as_percent_of_the_mean_size": 3.4, "mean_absolute_difference_in_changes_between_members_as_percent_of_their_mean_size": 87.5}, "LDA against r²SCAN+rVV10": {"on_each_member's_sign": {"agree": 4, "disagree": 0}, "on_each_pair's_order": {"agree": 6, "disagree": 0}, "mean_difference": -0.103, "mean_absolute_difference_as_percent_of_the_mean_size": 7.0, "mean_absolute_difference_in_changes_between_members_as_percent_of_their_mean_size": 21.9}, "HSE06 against r²SCAN+rVV10": {"on_each_member's_sign": {"agree": 4, "disagree": 0}, "on_each_pair's_order": {"agree": 4, "disagree": 0, "too_close_to_tell": 2}, "mean_difference": 0.147, "mean_absolute_difference_as_percent_of_the_mean_size": 10.0, "mean_absolute_difference_in_changes_between_members_as_percent_of_their_mean_size": 146.9}}}, {"quantity": "the polar phase's d33 with its plane clamped, in pm/V", "methods_and_checks": ["DFT, for one domain at 0 K, from structures that the learned potential PET-MAD proposed. Each functional has its own relaxations. Signs are for an axis along the polarisation, as counted from the fluorite structure. This quantity wasn't checked against measurements in HfO2 or ZrO2."], "members": [{"member": "Y", "r²SCAN+rVV10": -3.86, "r²SCAN": -3.56, "PBEsol": -3.86, "LDA": -4.15, "HSE06": -3.49}, {"member": "Gd", "r²SCAN+rVV10": -3.98, "r²SCAN": -3.67, "PBEsol": -3.97, "LDA": -4.27, "HSE06": -3.57}, {"member": "Ga", "r²SCAN+rVV10": -3.91, "r²SCAN": -3.17, "PBEsol": -4.37, "LDA": -4.25, "HSE06": -3.05}, {"member": "Sc", "r²SCAN+rVV10": -3.74, "r²SCAN": -3.51, "PBEsol": -3.76, "LDA": -4.01, "HSE06": -3.49}], "agreement": {"margin": 0.05, "all methods": {"on_each_member's_sign": {"agree": 4, "disagree": 0}, "on_each_pair's_order": {"agree": 2, "disagree": 3, "too_close_to_tell": 1}}, "r²SCAN against r²SCAN+rVV10": {"on_each_member's_sign": {"agree": 4, "disagree": 0}, "on_each_pair's_order": {"agree": 3, "disagree": 1, "too_close_to_tell": 2}, "mean_difference": 0.395, "mean_absolute_difference_as_percent_of_the_mean_size": 10.2, "mean_absolute_difference_in_changes_between_members_as_percent_of_their_mean_size": 200.0}, "PBEsol against r²SCAN+rVV10": {"on_each_member's_sign": {"agree": 4, "disagree": 0}, "on_each_pair's_order": {"agree": 4, "disagree": 1, "too_close_to_tell": 1}, "mean_difference": -0.117, "mean_absolute_difference_as_percent_of_the_mean_size": 3.2, "mean_absolute_difference_in_changes_between_members_as_percent_of_their_mean_size": 185.7}, "LDA against r²SCAN+rVV10": {"on_each_member's_sign": {"agree": 4, "disagree": 0}, "on_each_pair's_order": {"agree": 4, "disagree": 0, "too_close_to_tell": 2}, "mean_difference": -0.297, "mean_absolute_difference_as_percent_of_the_mean_size": 7.7, "mean_absolute_difference_in_changes_between_members_as_percent_of_their_mean_size": 27.3}, "HSE06 against r²SCAN+rVV10": {"on_each_member's_sign": {"agree": 4, "disagree": 0}, "on_each_pair's_order": {"agree": 3, "disagree": 1, "too_close_to_tell": 2}, "mean_difference": 0.473, "mean_absolute_difference_as_percent_of_the_mean_size": 12.2, "mean_absolute_difference_in_changes_between_members_as_percent_of_their_mean_size": 242.9}}}, {"quantity": "the tetragonal phase's mean static permittivity", "methods_and_checks": ["DFT, for one domain at 0 K, from structures that the learned potential PET-MAD proposed. Each functional has its own relaxations. Against measurements, the static permittivity of stress-free cells in r²SCAN+rVV10 had errors of −31 to +145% (8 values) in HfO2 and its alloys and −11 to +27% (6 values) in ZrO2 and its alloys."], "members": [{"member": "Y", "note": "In r²SCAN+rVV10, r²SCAN, PBEsol and HSE06 the tetragonal cell has distorted with the cell's own period, and only 61 to 72% of the Hf and Zr that could have eight bonds keep them. That can halve its permittivity. The other methods are in a less distorted form.", "r²SCAN+rVV10": 42.7, "r²SCAN": 54.6, "PBEsol": 40.5, "LDA": 40.3, "HSE06": 42.5}, {"member": "Gd", "note": "In r²SCAN, PBEsol and HSE06 the tetragonal cell has distorted with the cell's own period, and only 65 to 72% of the Hf and Zr that could have eight bonds keep them. That can halve its permittivity. The other methods are in a less distorted form.", "r²SCAN+rVV10": 46.0, "r²SCAN": 69.6, "PBEsol": 46.1, "LDA": 41.5, "HSE06": 51.1}, {"member": "Ga", "note": "In r²SCAN+rVV10, r²SCAN, PBEsol and HSE06 the tetragonal cell has distorted with the cell's own period, and only 53 to 61% of the Hf and Zr that could have eight bonds keep them. That can halve its permittivity. The other methods are in a less distorted form. In r²SCAN+rVV10 the tetragonal cell would deform if it were wholly free, so its permittivity is only that of a held cell. The other methods weren't tested for that. The tetragonal phase's ions don't respond linearly to fields of ±1 MV/cm in r²SCAN+rVV10, so its linear values may hold only for much smaller ones. The tetragonal phase's atoms moved further after its cell was relaxed, which leaves a stress of 0.3 GPa in r²SCAN+rVV10.", "PBEsol": 37.7, "LDA": 40.8, "HSE06": 40.8}, {"member": "Sc", "note": "In every method the tetragonal cell has distorted with the cell's own period, and only 50 to 72% of the Hf and Zr that could have eight bonds keep them. That can halve its permittivity.", "r²SCAN+rVV10": 37.1, "r²SCAN": 39.0, "PBEsol": 37.3, "LDA": 38.2, "HSE06": 31.6}]}, {"quantity": "the monoclinic phase's mean static permittivity", "methods_and_checks": ["DFT, for one domain at 0 K, from structures that the learned potential PET-MAD proposed. Each functional has its own relaxations. Against measurements, the static permittivity of stress-free cells in r²SCAN+rVV10 had errors of −31 to +145% (8 values) in HfO2 and its alloys and −11 to +27% (6 values) in ZrO2 and its alloys."], "members": [{"member": "Y", "r²SCAN+rVV10": 18.4, "r²SCAN": 18.8, "PBEsol": 19.6, "LDA": 18.5, "HSE06": 18.1}, {"member": "Gd", "r²SCAN+rVV10": 18.5, "r²SCAN": 18.9, "PBEsol": 19.6, "LDA": 18.5, "HSE06": 18.2}, {"member": "Ga", "r²SCAN+rVV10": 18.3, "r²SCAN": 18.5, "PBEsol": 19.1, "LDA": 18.3, "HSE06": 17.9}, {"member": "Sc", "r²SCAN+rVV10": 18.3, "r²SCAN": 18.7, "PBEsol": 19.6, "LDA": 18.5, "HSE06": 18.1}], "agreement": {"margin": 0.2, "all methods": {"on_each_member's_sign": {"agree": 4, "disagree": 0}, "on_each_pair's_order": {"agree": 0, "disagree": 0, "too_close_to_tell": 6}}, "r²SCAN against r²SCAN+rVV10": {"on_each_member's_sign": {"agree": 4, "disagree": 0}, "on_each_pair's_order": {"agree": 0, "disagree": 0, "too_close_to_tell": 6}, "mean_difference": 0.35, "mean_absolute_difference_as_percent_of_the_mean_size": 1.9, "mean_absolute_difference_in_changes_between_members_as_percent_of_their_mean_size": null}, "PBEsol against r²SCAN+rVV10": {"on_each_member's_sign": {"agree": 4, "disagree": 0}, "on_each_pair's_order": {"agree": 0, "disagree": 0, "too_close_to_tell": 6}, "mean_difference": 1.1, "mean_absolute_difference_as_percent_of_the_mean_size": 6.0, "mean_absolute_difference_in_changes_between_members_as_percent_of_their_mean_size": null}, "LDA against r²SCAN+rVV10": {"on_each_member's_sign": {"agree": 4, "disagree": 0}, "on_each_pair's_order": {"agree": 0, "disagree": 0, "too_close_to_tell": 6}, "mean_difference": 0.075, "mean_absolute_difference_as_percent_of_the_mean_size": 0.4, "mean_absolute_difference_in_changes_between_members_as_percent_of_their_mean_size": null}, "HSE06 against r²SCAN+rVV10": {"on_each_member's_sign": {"agree": 4, "disagree": 0}, "on_each_pair's_order": {"agree": 0, "disagree": 0, "too_close_to_tell": 6}, "mean_difference": -0.3, "mean_absolute_difference_as_percent_of_the_mean_size": 1.6, "mean_absolute_difference_in_changes_between_members_as_percent_of_their_mean_size": null}}}]}